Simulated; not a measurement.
{"reaction": "Ru(EtCp)Me(CO)2 + NH3 → Ru(EtCp)(NH2)(CO)2 + CH4", "what": "Exchange of Me in dicarbonyl(ethylcyclopentadienyl)(methyl)ruthenium with NH3, in the gas", "ligands": {"EtCp": "ethylcyclopentadienyl", "Me": "methyl", "CO": "carbonyl", "NH2": "amido"}, "about": "Each species is calculated as one uncharged molecule in vacuum, in its lowest form found, whatever its form in a real solid, liquid or vapour. Molecules are chosen to fill series, and some have never been made.", "series": ["Exchange of Me in Ru(EtCp)Me(CO)2 with a co-reactant, in the gas"], "method": {"program": "The DFT code, in Gaussian basis sets, with all electrons and scalar relativity (X2C).", "structures": "Shapes, conformers and spins were searched with the learned potential OrbMol-v2. The lowest few of each spin were then relaxed in PBE0-D3(BJ), which also gave the harmonic vibrations. That used x2c-TZVPPall on C and H, and the energies' basis on other atoms.", "energies": "Single points on those structures, each with a search for lower electronic states, in x2c-TZVPPall (quadruple zeta from K on) with added diffuse functions, and with no counterpoise correction. Open shells are unrestricted, and so is a singlet where that lowers it. Each species has the spin that is lowest in ωB97M-V, which is the main method. ωB97M(2) is a double hybrid. Its second-order term can fail badly for a partly filled d shell, above all in the first row.", "CCSD(T)": "On restricted Hartree–Fock orbitals, in x2c-TZVPPall, plus MP2's change on going to x2c-QZVPPall with added diffuse functions. Hf to Hg instead have cc-pwCVTZ-PP and cc-pwCVQZ-PP, with core potentials. The valence is correlated, with any shells just under it, and the rest is frozen. It isn't extrapolated to a complete basis.", "thermal_terms": "An ideal gas at 1 bar, of rigid rotors with PBE0-D3(BJ)'s unscaled harmonic vibrations. The entropy of modes under about 100 cm⁻¹ is damped by Grimme's formula. Only one conformer counts, so entropies and free energies of floppy molecules are rough. All the methods share these terms, and the spin–orbit shift.", "charges_and_bond_orders": "Intrinsic charges and spin populations come from the DFT code's own form of intrinsic atomic orbitals, and bond orders are Wiberg–Mayer indices in similar orbitals.", "spin_orbit_coupling": "Its shift is that of self-consistent two-component PBE0, in a triple-zeta basis with spin–orbit core potentials on heavy atoms. A light degenerate radical has its first-order lowering instead, and a free F, Cl or Br atom has its hydride's shift plus that lowering (an atom's from the DFT code's built-in PBE atom)."}, "check_against_measurements": "This reaction counts as unchecked, as the check had too few cases like it. On 30 measured exchange enthalpies (nearly all the mean, per ligand, of replacing all of a centre's halides, methyls or hydrides with HF or water), ωB97M-V is off by a mean of 5 kJ/mol (11%), and passes the marks that were set beforehand.", "check_of_the_search": "Of 139 random reactions that were searched again, with 2.5 times the effort and other random starts, 0 of 263 species and 2 of 32 saddles came out over 4 kJ/mol lower. The largest fall in a barrier was 41 kJ/mol (13%). The reaction enthalpies moved by a mean of 0.1 kJ/mol (0.04%). That leaves out 1 whose repeat hadn't ended.", "products_less_reactants": {"enthalpy_at_298_K_kJ_per_mol": {"ωB97M-V": 15.2, "PBE0-D3(BJ)": 12.8, "r²SCAN-D4": 3.2, "ωB97M(2)": 12.0, "CCSD(T)": 13.6}, "agreement": "The 5 values leave its sign open, as at least one is within 4 kJ/mol of zero. They span 12 kJ/mol, or 79% of ωB97M-V's.", "its_parts_kJ_per_mol": {"ωB97M-V electronic energy": 17.3, "spin–orbit shift": -0.1, "PBE0-D3(BJ) zero-point energy": -2.4, "heating to 298 K": 0.3}, "PBE0-D3(BJ)_entropy_at_298_K_J_per_mol_K": -3, "ωB97M-V_Gibbs_energy_at_1_bar_kJ_per_mol": {"298 K": 16, "500 K": 17, "700 K": 19}, "D3(BJ)_dispersion's_part_of_PBE0's_value_kJ_per_mol": 3.2}, "barrier": {"path": "One step, in the reactant's spin, in which one molecule of the co-reactant binds to the centre, and passes a hydrogen to the leaving ligand's donor atom. No other mechanism was searched, and one may be faster. Any complex of the two reactants isn't calculated here. Where a Lewis acid meets a base such as NH3 or H2O, the barrier from their complex can be higher by 100 kJ/mol or more.", "search": "It's the lowest found in 32 tries with the learned potential OrbMol-v2, refined in PBE0-D3(BJ). Only the potential's own saddle, which lies close by, was followed downhill to both sides.", "check_against_measurements": "This kind of step is unchecked, as the check had no such case. A check on 9 measured activation energies (of β-hydride elimination from alkyls of B, Al and Ga, and of the decay of SiH4, Si2H6 and GeH4) missed its marks, as only 5 gave a saddle in PBE0. With ωB97M-V added for such saddles, 9 of the same cases give one, and ωB97M-V is off by a mean of 10 kJ/mol (6.3%), and most on Si2H6, whose saddle lies under its products. Its changes between like molecules are 83% off, and too few are clear for a verdict.", "from_the_separate_reactants_to_the_saddle_without_tunnelling": {"enthalpy_at_298_K_kJ_per_mol": {"ωB97M-V": 243.8, "PBE0-D3(BJ)": 219.6, "r²SCAN-D4": 201.0, "ωB97M(2)": 244.9, "CCSD(T)": 242.7}, "agreement": "The 5 values agree on its sign. They span 44 kJ/mol, or 18% of ωB97M-V's.", "its_parts_kJ_per_mol": {"ωB97M-V electronic energy": 258.1, "spin–orbit shift": -0.2, "PBE0-D3(BJ) zero-point energy": -11.9, "heating to 298 K": -2.1}, "PBE0-D3(BJ)_entropy_at_298_K_J_per_mol_K": -141, "ωB97M-V_Gibbs_energy_at_1_bar_kJ_per_mol": {"298 K": 286, "500 K": 316, "700 K": 345}, "D3(BJ)_dispersion's_part_of_PBE0's_value_kJ_per_mol": -13.9}, "saddle_in_PBE0-D3(BJ)": {"imaginary_wavenumber_cm⁻¹": 1170, "breaking": [{"bond": "N–H", "length_Å": 1.455, "order": 0.32}, {"bond": "Ru–C", "length_Å": 2.338, "order": 0.3}], "forming": [{"bond": "C–H", "length_Å": 1.305, "order": 0.51}, {"bond": "Ru–N", "length_Å": 2.105, "order": 0.45}], "moving_hydrogen's_intrinsic_charge_e": 0.25, "centre's_intrinsic_charge_e": 0.73, "atoms_Å": "Ru 0.000 0.000 0.000; C -1.557 -1.487 -0.453; C -2.799 -1.146 0.218; C -3.979 -0.514 -0.431; C -3.661 0.709 -1.282; C -2.696 -1.515 1.545; C -1.422 -2.089 1.751; C -0.730 -2.135 0.536; H -1.505 -1.691 -1.514; H -4.457 -1.268 -1.069; H -4.712 -0.257 0.338; H -2.944 0.469 -2.068; H -3.232 1.508 -0.675; H -4.565 1.093 -1.756; H -3.424 -1.300 2.314; H -1.034 -2.434 2.700; H 0.149 -2.736 0.348; C 2.094 0.676 0.789; H 1.764 1.687 1.009; H 3.076 0.781 0.309; H 2.224 0.101 1.704; C -0.969 0.922 1.332; O -1.518 1.540 2.119; C -0.218 1.400 -1.149; O -0.422 2.246 -1.895; N 1.353 -0.940 -1.311; H 1.844 -0.089 -0.238; H 1.313 -1.948 -1.329; H 1.404 -0.593 -2.257"}}, "rates": {"method": "Transition-state theory for this one path, with no tunnelling or recrossing, for a free precursor molecule in 100 Pa of the co-reactant. It's capped where the step or its reverse would outrun the collisions of hard spheres 5 Å across. Where the two bind by over about 90 kJ/mol, most of the precursor can be held as their complex, and reacts more slowly than this. It's the forward rate alone, in the high-pressure limit, so a small molecule at a reactor's pressure can be far slower, and a surface far faster. The rates aren't checked against measurements, and an error of 10 kJ/mol changes one 8-fold at 300 °C. The methods share their entropies, whose error can be tenfold too, and isn't in the spread.", "200 °C": {"log10_of_the_rate_per_s": {"ωB97M-V": -24.4, "PBE0-D3(BJ)": -21.8, "r²SCAN-D4": -19.7, "ωB97M(2)": -24.6, "CCSD(T)": -24.3}, "spread_across_methods_in_powers_of_ten": 4.9, "in_ωB97M-V": {"set_by": "the saddle", "ΔH_kJ_per_mol": 246, "log10_of_the_prefactor_of_exp(−ΔH/RT)_per_s": 2.7}}, "300 °C": {"log10_of_the_rate_per_s": {"ωB97M-V": -19.7, "PBE0-D3(BJ)": -17.5, "r²SCAN-D4": -15.8, "ωB97M(2)": -19.8, "CCSD(T)": -19.6}, "spread_across_methods_in_powers_of_ten": 4.0, "in_ωB97M-V": {"set_by": "the saddle", "ΔH_kJ_per_mol": 247, "log10_of_the_prefactor_of_exp(−ΔH/RT)_per_s": 2.8}}, "400 °C": {"log10_of_the_rate_per_s": {"ωB97M-V": -16.3, "PBE0-D3(BJ)": -14.5, "r²SCAN-D4": -13.0, "ωB97M(2)": -16.4, "CCSD(T)": -16.3}, "spread_across_methods_in_powers_of_ten": 3.4, "in_ωB97M-V": {"set_by": "the saddle", "ΔH_kJ_per_mol": 248, "log10_of_the_prefactor_of_exp(−ΔH/RT)_per_s": 2.9}}}, "species": [{"species": "Ru(EtCp)Me(CO)2", "name": "dicarbonyl(ethylcyclopentadienyl)(methyl)ruthenium", "formula": "C10H12O2Ru", "spin": "singlet", "spins_tried": ["singlet", "triplet", "quintet"], "starts_relaxed": {"by the learned potential": 46, "by DFT, until clearly higher": 9}, "in_PBE0-D3(BJ)": {"bonds_to_the_centre": [{"ligand": "EtCp", "count": 1, "binds": "by 5 of its 5 possible donor atoms", "distances_Å": {"Ru–C": [2.248, 2.251, 2.262, 2.274, 2.3]}, "sum_of_those_bonds'_orders": 1.11, "ligand's_intrinsic_charge_e": -0.27}, {"ligand": "Me", "count": 1, "distances_Å": {"Ru–C": 2.134}, "bond_order": 0.7, "relaxed_force_constant_N_per_m": 194, "ligand's_intrinsic_charge_e": -0.24}, {"ligand": "CO", "count": 2, "distances_Å": {"Ru–C": 1.854}, "bond_order": 1.08, "relaxed_force_constant_N_per_m": 346, "ligand's_intrinsic_charge_e": -0.07}], "angles_degrees": {"C–Ru–C": [86, 87, 90], "C–Ru–EtCp": [120, 130]}, "centre's_charge_e": {"intrinsic": 0.65, "Bader": 0.78}, "dipole_moment_D": 3.74, "highest_filled_level_eV": -6.58, "orbital_gap_eV": 5.96, "zero_point_energy_kJ_per_mol": 513.9, "entropy_at_298_K_J_per_mol_K": 490, "strongest_harmonic_infrared_bands_[cm⁻¹,km/mol]": [[596, 44], [2064, 961], [2118, 845], [3045, 58], [3139, 50]], "atoms_Å": "Ru 0.000 0.000 0.000; C -1.284 -1.073 1.539; C -0.136 -1.873 1.328; C 0.861 -2.296 2.355; C 0.741 -1.565 3.679; C -0.129 -2.246 -0.048; C -1.301 -1.710 -0.661; C -2.014 -0.981 0.313; H -1.576 -0.631 2.478; H 0.737 -3.372 2.517; H 1.868 -2.169 1.949; H -0.224 -1.756 4.154; H 0.841 -0.487 3.545; H 1.519 -1.891 4.370; H 0.606 -2.874 -0.525; H -1.587 -1.836 -1.694; H -2.946 -0.458 0.166; C 2.007 0.267 0.676; H 2.014 0.307 1.766; H 2.489 1.169 0.303; H 2.592 -0.592 0.345; C -0.293 1.771 0.466; O -0.483 2.857 0.770; C 0.622 0.540 -1.655; O 1.008 0.861 -2.684"}}, {"species": "NH3", "name": "ammonia", "formula": "H3N", "smiles": "N", "spin": "singlet"}, {"species": "Ru(EtCp)(NH2)(CO)2", "name": "amidodicarbonyl(ethylcyclopentadienyl)ruthenium", "formula": "C9H11NO2Ru", "spin": "singlet", "spins_tried": ["singlet", "triplet", "quintet"], "starts_relaxed": {"by the learned potential": 54, "by DFT, until clearly higher": 9}, "in_PBE0-D3(BJ)": {"bonds_to_the_centre": [{"ligand": "EtCp", "count": 1, "binds": "by 5 of its 5 possible donor atoms", "distances_Å": {"Ru–C": [2.227, 2.23, 2.267, 2.28, 2.342]}, "sum_of_those_bonds'_orders": 1.17, "ligand's_intrinsic_charge_e": -0.24}, {"ligand": "NH2", "count": 1, "distances_Å": {"Ru–N": 2.082}, "bond_order": 0.66, "relaxed_force_constant_N_per_m": 201, "ligand's_intrinsic_charge_e": -0.36}, {"ligand": "CO", "count": 2, "distances_Å": {"Ru–C": 1.851}, "bond_order": 1.1, "relaxed_force_constant_N_per_m": 333, "ligand's_intrinsic_charge_e": -0.06}], "angles_degrees": {"C–Ru–C": [90], "C–Ru–EtCp": [128], "C–Ru–N": [92, 93], "EtCp–Ru–N": [116]}, "centre's_charge_e": {"intrinsic": 0.73, "Bader": 0.91}, "dipole_moment_D": 2.7, "highest_filled_level_eV": -6.13, "orbital_gap_eV": 5.37, "zero_point_energy_kJ_per_mol": 484.7, "entropy_at_298_K_J_per_mol_K": 494, "strongest_harmonic_infrared_bands_[cm⁻¹,km/mol]": [[550, 36], [629, 34], [841, 68], [2067, 949], [2121, 856]], "atoms_Å": "Ru 0.000 0.000 0.000; C 0.700 1.020 -1.915; C 0.443 2.070 -1.002; C 1.428 3.030 -0.439; C 2.789 2.993 -1.107; C -0.923 1.975 -0.621; C -1.523 0.902 -1.352; C -0.521 0.305 -2.147; H 1.645 0.820 -2.393; H 1.540 2.763 0.621; H 1.000 4.035 -0.486; H 2.726 3.203 -2.178; H 3.258 2.016 -0.978; H 3.452 3.734 -0.660; H -1.431 2.641 0.059; H -2.560 0.607 -1.311; H -0.655 -0.520 -2.828; N 1.313 0.635 1.486; H 2.120 0.024 1.547; H 0.889 0.567 2.405; C -1.178 -0.691 1.249; O -1.928 -1.114 2.002; C 0.815 -1.660 -0.134; O 1.307 -2.686 -0.248"}}, {"species": "CH4", "name": "methane", "formula": "CH4", "smiles": "C", "spin": "singlet"}], "run_times": ["search over shapes, conformers and spins, with the learned potential OrbMol-v2, 4 runs (4 to 25 atoms): 11 to 328 s each on 4 vCPUs (AMD EPYC).", "PBE0-D3(BJ) relaxations and vibrations, in the DFT code, 2 runs (24 to 25 atoms): 802 to 965 s each on 16 vCPUs (AMD EPYC).", "single points in four functionals, with PBE0's charges and bond orders, in the DFT code, 3 runs (24 to 29 atoms): 154 to 368 s each on 16 vCPUs (AMD EPYC).", "PBE0-D3(BJ) relaxations and vibrations, in the DFT code, 2 runs (4 to 5 atoms): 7 s each on 4 vCPUs (AMD EPYC).", "single points in four functionals, with PBE0's charges and bond orders, in the DFT code, 2 runs (4 to 5 atoms): 14 to 15 s each on 4 vCPUs (AMD EPYC).", "PBE0 single points without and with spin–orbit coupling, in the DFT code, 3 runs (24 to 29 atoms): 24 to 57 s each on 8 vCPUs (AMD EPYC).", "CCSD(T) in a triple-zeta basis, and MP2 in a quadruple-zeta one, in the DFT code, 3 runs (24 to 29 atoms): 46 to 100 s each on one H200.", "PBE0 single points without and with spin–orbit coupling, in the DFT code, 2 runs (4 to 5 atoms): 3 s each on 4 vCPUs (AMD EPYC).", "CCSD(T) in a triple-zeta basis, and MP2 in a quadruple-zeta one, in the DFT code, 2 runs (4 to 5 atoms): 3 to 5 s each on 4 vCPUs (AMD EPYC).", "search for the saddle point, with the learned potential OrbMol-v2 (29 atoms): 1,275 s on 4 vCPUs (AMD EPYC).", "PBE0-D3(BJ) saddle search and vibrations, in the DFT code (29 atoms): 348 s on 16 vCPUs (AMD EPYC)."]}